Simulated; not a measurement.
{"formula": "TlGeRuO6", "space_group": "P312", "property": "altermagnetism and spin splitting", "method": {"name": "r²SCAN", "program": "dft", "known_error": "Its classing of a given order agreed with a second analysis for all 137 antiferromagnets in our tests, so it is as sure as the calculated order and structure."}, "notes": ["These values belong to the calculated collinear order, which may well not be the real one, and another order would have others.", "The values leave out spin–orbit coupling.", "The remaining notes are on the crystal's structure and ground state.", "The magnetic orders were compared without spin–orbit coupling, which is strong on Ru, and can change which is lowest.", "r²SCAN can choose the wrong magnetic order, or give one to a crystal that really has none."], "caution": "The crystal's structure or ground state is in some doubt; see the notes after the results.", "values": {"is_altermagnet": false, "largest_spin_moment_within_a_sphere_μB": 1.48}, "structure": {"cell": {"a": 5.07, "c": 4.707}, "sites": [["Tl", "1a", 0, 0, 0], ["Ge", "1d", "1/3", "2/3", 0.5], ["Ru", "1f", "2/3", "1/3", 0.5], ["O", "6l", 0.0073, 0.3713, 0.2794]], "relaxed_in": "r²SCAN", "starting_structure": "a calculated one from the Alexandria database"}, "ground_state": {"method": "r²SCAN", "program": "dft", "energy_above_hull_meV_per_atom": 7, "magnetic_order": "antiferromagnetic"}, "notes_on_the_results": {"notes": ["In the calculated order, spins are opposed in all of the Ru–Ru pairs at 4.71 Å and in 2/3 at 5.07 Å. The real crystal's pattern can be another.", "It isn't an altermagnet, since a translation takes one spin's atoms to the other's, which makes the two spins' bands the same at every k-point. None of the orders that were searched is one.", "The remaining notes are on the crystal's structure and ground state.", "A non-collinear magnetic order, of which none was calculated, is likely to be lower.", "Without a U, the gap in r²SCAN of a compound with moments on an open d shell can be several times too narrow."]}}